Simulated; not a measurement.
{"formula": "Sr4Ag3Ga", "space_group": "Pmm2", "property": "electric field gradients and quadrupole couplings", "method": {"name": "r²SCAN", "program": "dft", "known_error": "In our tests on 74 crystals, 83 quadrupole couplings of various elements lay typically 10% from the measured ones, and within 25% four times in five, though small ones can be far off."}, "notes": ["The gradients are for atoms at rest. Vzz is the tensor's principal value of largest size. A coupling is the size of eQVzz/h, for the isotope's tabulated quadrupole moment Q (Stone, IAEA, INDC(NDS)-0833, 2021). A site's number counts its element's sites in the structure's order."], "caution": "Some of these results are doubtful; see the notes after them.", "structure": {"cell": {"a": 4.458, "b": 4.785, "c": 11.817}, "sites": [["Sr", "1a", 0, 0, 0], ["Sr", "1b", 0, 0.5, 0.2785], ["Sr", "1c", 0.5, 0, 0.4979], ["Sr", "1d", 0.5, 0.5, 0.7831], ["Ag", "1a", 0, 0, 0.7065], ["Ag", "1b", 0, 0.5, 0.5719], ["Ag", "1c", 0.5, 0, 0.1975], ["Ga", "1d", 0.5, 0.5, 0.0759]], "relaxed_in": "r²SCAN", "starting_structure": "a calculated one from the Alexandria database"}, "values": {"sites": {"Sr1": {"Vzz_1e21_V_per_m2": 2.66, "asymmetry": 0.12, "isotope": "87Sr", "quadrupole_coupling_size_MHz": 19.6, "highest_NQR_line_MHz": 3.26}, "Sr2": {"Vzz_1e21_V_per_m2": -1.23, "asymmetry": 0.13, "isotope": "87Sr", "quadrupole_coupling_size_MHz": 9.04, "highest_NQR_line_MHz": 1.5}, "Sr3": {"Vzz_1e21_V_per_m2": -1.52, "asymmetry": 0.59, "isotope": "87Sr", "quadrupole_coupling_size_MHz": 11.2, "highest_NQR_line_MHz": 1.81}, "Sr4": {"Vzz_1e21_V_per_m2": 0.34, "asymmetry": 0.9, "isotope": "87Sr", "quadrupole_coupling_size_MHz": 2.54, "highest_NQR_line_MHz": 0.393}, "Ag1": {"Vzz_1e21_V_per_m2": 5.06, "asymmetry": 0.98}, "Ag2": {"Vzz_1e21_V_per_m2": 4.99, "asymmetry": 0.81}, "Ag3": {"Vzz_1e21_V_per_m2": -12.3, "asymmetry": 0.7}, "Ga": {"Vzz_1e21_V_per_m2": 4.58, "asymmetry": 0.81, "Vzz_axis": "along a", "isotope": "69Ga", "quadrupole_coupling_size_MHz": 19.0, "highest_NQR_line_MHz": 10.5}}}, "ground_state": {"method": "r²SCAN", "program": "dft", "energy_above_hull_meV_per_atom": 30, "magnetic_order": "none"}, "notes_on_the_results": {"notes": ["By Löwdin's projections, Ga's p orbital along the axis of Vzz holds 0.76 electrons, and the two across it 0.89 each on average. These counts move charge from anions to cations, so they compare only between sites with like neighbours, and to about 0.03 electron. In our tests an imbalance of under 0.2 electron followed the gradient poorly.", "At Sr1, Sr2, Sr3, Sr4, Ag1, Ag2 and Ag3, a coarser mesh of k-points may change the gradient by up to a quarter, or by 0.04 × 10²¹ V/m² where it is small.", "Where the asymmetry is near 1, Vzz's sign and axis say little."]}, "run_times": {"this_property": ["r²SCAN single point with electric field gradients, 2 runs (8 atoms): 22 s (792 k-points) and 41 s (1,560 k-points) on 16 vCPUs (AMD EPYC).", "r²SCAN single point (8 atoms, 336 k-points, spin-polarised): 75 s on 16 vCPUs (AMD EPYC).", "Together these used 37 vCPU-minutes."]}}